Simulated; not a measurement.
{"formula": "Ni2CoSi", "space_group": "P2_1/m", "property": "relaxed structure and formation energy", "method": {"name": "r²SCAN", "program": "dft", "known_error": "On magnetic metals in our tests, it missed measured formation enthalpies by 0.08 eV per atom and volumes by 2% on average. Its competing phases and elements may have used any of our builds. Put on one zero, their energies agreed within 0.13 meV per atom in nine of ten, but about one magnetic run in fifty ended in another state."}, "notes": ["A learned potential took the relaxation's first steps, and DFT finished it. No distortion of lower symmetry was looked for, except any that an order of spins or orbitals brings, so the crystal may be unstable against one.", "The hull is built from a list of measured and predicted phases of these elements, in the same method. Most of those were relaxed by a learned potential and then loosely by DFT, which in a few left the potential's cell as it was.", "In our tests the cohesive energies of 22 transition metals missed by 0.4 eV per atom on average, and a compound carries its elements' errors in proportion.", "The states at the Fermi level are averaged over about 0.1 eV.", "A label such as Ni1 counts that element's sites, in the structure's order.", "r²SCAN puts the magnetic metals Cr, Fe and Co too low in energy beside many of their compounds, so one that has been made can seem unstable, most of all where that element is among its competing phases. In our tests, the formation energies of CoSb, Co₂P, Zr₂Co, HfCo₂, FeGe, FeSi and Cr₃Si lay about 0.1 to 0.2 eV per atom above measured ones, but those of Pt's alloys with Cr or Fe (CrPt₃, FePt, FePt₃ and Fe₃Pt) lay about as far below.", "A non-collinear magnetic order, of which none was calculated, may be lower.", "r²SCAN can give a metal moments that are too large, or that the real one lacks, and can choose the wrong order."], "caution": "Some of these results are doubtful; see the notes after them.", "values": {"formation_energy_eV_per_atom": -0.289, "energy_above_hull_meV_per_atom": 108, "cohesive_energy_eV_per_atom": 4.96, "band_gap_eV": 0.0, "states_at_fermi_level_per_eV_per_atom": 0.77, "unenhanced_sommerfeld_coefficient_mJ_per_K2_per_mol_of_atoms": 1.81, "density_g_per_cm3": 7.99, "volume_Å3_per_atom": 10.62, "magnetic_order": "ferromagnetic", "kind_of_order_is_decided_in_this_method": false, "net_moment_μB_per_formula_unit": 1.73, "dimensions_of_bonding": 3, "is_polar": false, "nearest_neighbours_Å": {"Co–Si": 2.31, "Ni–Si": 2.31}, "neighbours": {"Ni1": "4 Si (2 at 2.31, 1 at 2.36 and 1 at 2.57 Å), 6 Ni at 2.44 to 2.77 Å and 3 Co (2 at 2.51 and 1 at 2.65 Å)", "Ni2": "2 Si at 2.43 Å, 4 Co (1 at 2.44, 1 at 2.47 and 2 at 2.52 Å) and 6 Ni at 2.44 to 2.53 Å [cuboctahedron]", "Co": "4 Si (2 at 2.31, 1 at 2.35 and 1 at 2.56 Å), 7 Ni at 2.44 to 2.65 Å and 2 Co at 2.81 Å", "Si": "6 Ni at 2.31 to 2.57 Å and 4 Co (2 at 2.31, 1 at 2.35 and 1 at 2.56 Å)"}, "shortest_distances_of_other_pairs_Å": {"Si–Si": 3.24}, "lowest_mixture_of_other_formulas": [{"formula": "Ni2Si", "space_group": "Pnma", "share_of_atoms": 0.75, "formation_energy_eV_per_atom": -0.529, "structure_is_from": "the Materials Project"}, {"formula": "Co", "share_of_atoms": 0.25}], "energy_above_that_mixture_meV_per_atom": 108}, "structure": {"cell": {"a": 4.864, "b": 3.659, "c": 4.877, "beta": 101.93}, "sites": [["Ni", "2e", 0.1007, 0.25, 0.3309], ["Ni", "2e", 0.6111, 0.25, 0.3866], ["Co", "2e", 0.6715, 0.25, 0.8956], ["Si", "2e", 0.1779, 0.25, 0.8244]], "relaxed_in": "r²SCAN", "before_relaxation": {"source": "a calculated one from the Alexandria database", "space_group": "P2_1/m", "cell": {"a": 4.895, "b": 3.647, "c": 4.923, "beta": 100.28}, "sites": [["Ni", "2e", 0.1014, 0.25, 0.3335], ["Ni", "2e", 0.6129, 0.25, 0.3916], ["Co", "2e", 0.6676, 0.25, 0.9001], ["Si", "2e", 0.1796, 0.25, 0.8274]]}}, "notes_on_the_results": {"notes": ["The formation energy is relative to ferromagnetic fcc Ni, ferromagnetic fcc Co (lower in r²SCAN than its usual form) and diamond Si.", "Another structure of this formula, one from Alexandria in space group P4/mmm, lies 38 meV per atom below the crystal. That structure has a formation energy of −0.327 eV per atom and 10.4 Å³ per atom, and is listed with 4 atoms in its primitive cell. On its own mesh of k-points, that structure's gap is zero in r²SCAN.", "The magnetic order is undecided, since the lowest states are too close to rank with confidence."]}, "run_times": {"relaxation_and_ground_state": ["The learned potential PET-OMat, first guess at the structure, which DFT may not use (8 atoms): 13 s on 4 vCPUs (AMD EPYC).", "r²SCAN single point, 9 runs: from 14 s (8 atoms, 360 k-points, light settings) to 34 s (8 atoms, 360 k-points, spin-polarised, light settings) on 4 vCPUs (Intel Xeon), summing to 3.4 min.", "r²SCAN single point, 16 runs (spin-polarised): from 7 s (16 atoms, 180 k-points, light settings) to 3.9 min (32 atoms, 256 k-points) on 16 vCPUs, summing to 8.7 min.", "r²SCAN relaxation, 5 runs (spin-polarised): from 19 s (8 atoms, 432 k-points, 7 steps) to 57 s (32 atoms, 120 k-points, 5 steps) on 16 vCPUs, summing to 2.8 min.", "r²SCAN single point with band energies, 2 runs (8 atoms, 1,024 k-points, spin-polarised): 14 s (bands at 353 k-points) and 18 s (bands at 354 k-points) on 16 vCPUs (AMD EPYC).", "Together these used 3.4 vCPU-hours."]}}